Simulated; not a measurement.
{"formula": "NdFeSi", "space_group": "P4/nmm", "property": "surface energy and work function", "of": {"face": "(0 0 1)", "termination": "Nd, with Si at 0.96 Å beneath it as cut"}, "method": {"name": "r²SCAN on a slab", "program": "our DFT code", "known_error": "In our r²SCAN tests on four faces of Fe and Ni, work functions were 0.25 to 1.0 eV too low, and Fe's mean surface energy matched measurement; other magnets' are untested."}, "notes": ["The slab was started in the crystal's magnetic order, and no other was tried at the face.", "The surface stress is rough: in our test on one face of a metal, it went from 0.8 to 1.9 N/m with the mesh and the thickness.", "The moments are sizes, for each element's outermost atoms, however deep those lie. Each is within a sphere whose radius is about 0.4 of its atom's shortest bond, so a change in that bond at the face changes the value by that alone.", "The cut breaks 23.2 Nd–Nd (3.79 to 3.82 Å) and 11.6 Nd–Si (3.38 Å) bonds per nm², for the two new faces together.", "The slab is bare and stoichiometric. A learned potential (PET-OMat) chose its cut and starting positions, from which r²SCAN relaxed it. A reconstruction may have been missed, and no other thickness was tried.", "The remaining notes are on the crystal's structure and ground state.", "Nd is calculated as trivalent, with its 4f electrons held in the core, so their moment and levels are left out. Its PAW file is pslibrary's, regenerated with an added f projector that was set by agreement with VASP.", "r²SCAN puts the magnetic metals Cr, Fe and Co too low in energy beside many of their compounds, so one that has been made can seem unstable, most of all where that element is among its competing phases.", "r²SCAN can give a metal moments that are too large, or that the real one lacks, and can choose the wrong order."], "caution": "The crystal's structure or ground state is in some doubt; see the notes after the results.", "structure": {"origin_choice": 2, "cell": {"a": 4.155, "c": 6.837}, "sites": [["Nd", "2c", 0.25, 0.25, 0.3228], ["Fe", "2a", 0.75, 0.25, 0], ["Si", "2c", 0.25, 0.25, 0.8178]], "relaxed_in": "r²SCAN", "starting_structure": "a calculated one from the Materials Project", "slab": {"atoms": 24, "thickness_A": 13.7, "surface_cell": {"a": 5.83, "b": 5.92, "gamma": 90.0}}}, "values": {"surface_energy_J_per_m2": 0.61, "work_function_eV": 2.29, "tensile_surface_stress_averaged_over_directions_N_per_m": 1.0, "outer_atoms_move_out_from_slab_middle_A": {"Nd": -0.08}, "moment_within_spheres_of_topmost_atoms_μB": {"Fe": 2.31}, "their_moment_within_spheres_in_the_crystal_μB": {"Fe": 2.43}}, "ground_state": {"method": "r²SCAN", "program": "our DFT code", "energy_above_hull_meV_per_atom": 67, "magnetic_order_without_4f_moments": "antiferromagnetic"}, "notes_on_the_results": {"notes": ["The remaining notes are on the crystal's structure and ground state.", "Learned potentials relaxed some other structures of this formula and put them higher, and DFT didn't calculate them, so one may still be lower.", "In its magnetic order, a distortion strains the crystal by up to 0.7%, which is averaged out in the structure that is given."]}, "run_times": {"this_property": ["The learned potential PET-OMat, first guess at the structure, which DFT may not use (12 atoms): 9 s on 4 vCPUs (AMD EPYC).", "The learned potential PET-OMat, screening and relaxations of candidate slabs (at most 96 atoms, 12 faces): 2.5 min on 16 vCPUs (AMD EPYC).", "Our DFT code, r²SCAN relaxation in a fixed cell (24 atoms, 49 k-points, spin-polarised, cell with vacuum, 6 steps): 32 s on 16 vCPUs (AMD EPYC).", "Our DFT code, r²SCAN single point, 2 runs (spin-polarised): 1.8 min (12 atoms, 10×10×10 k-mesh) and 3.3 min (24 atoms, 100 k-points, cell with vacuum) on 16 vCPUs (Intel Xeon).", "Together these used 2.2 vCPU-hours."]}}